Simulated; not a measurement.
{"formula": "Li3ZnNb4O12", "space_group": "P1", "property": "plasma frequency and Fermi velocity", "method": {"name": "r²SCAN", "program": "The DFT code and BoltzTraP2 26.3.1", "known_error": "In our tests on 28 metals, its plasma frequencies missed the measured ones by 13% in the median and were mostly too high, most of all in the magnets Fe and FeSn, at 1.7 and 2.6 times the measured."}, "notes": ["BoltzTraP2 interpolated the bands from 487 irreducible k-points. The sums over the Fermi surface are at 300 K, without spin–orbit coupling. The plasma frequency is Drude's, unscreened. All electrons are taken to have one mean free path λ, which isn't calculated. Correlations that make electrons heavier are left out."], "caution": "The crystal's structure or ground state is in some doubt; see the notes after the results.", "values": {"plasma_frequency_eV": 2.07, "rms_fermi_velocity_1e5_m_per_s": 2.52, "resistivity_times_mean_free_path_1e-16_ohm_m2": 30.3, "lowest_plasma_frequency_eV": 1.64, "highest_plasma_frequency_eV": 2.5, "resistivity_times_mean_free_path_along_best_axis_1e-16_ohm_m2": 21.4, "resistivity_times_mean_free_path_along_worst_axis_1e-16_ohm_m2": 44.8}, "structure": {"cell": {"a": 5.172, "b": 5.523, "c": 7.558, "alpha": 95.14, "beta": 90.13, "gamma": 90.15}, "sites": [["Li", "1a", 0, 0, 0], ["Li", "1a", 0.0005, 0.0074, 0.5002], ["Li", "1a", 0.4985, 0.4915, 0.0044], ["Zn", "1a", 0.4958, 0.5041, 0.496], ["Nb", "1a", 0.0034, 0.5574, 0.2104], ["Nb", "1a", 0.4974, 0.0747, 0.7185], ["Nb", "1a", 0.5076, 0.0538, 0.2151], ["Nb", "1a", 0.9973, 0.5761, 0.7219], ["O", "1a", 0.1265, 0.5857, 0.4597], ["O", "1a", 0.1787, 0.8962, 0.7653], ["O", "1a", 0.1919, 0.2748, 0.1405], ["O", "1a", 0.3042, 0.7722, 0.1459], ["O", "1a", 0.3115, 0.3958, 0.7669], ["O", "1a", 0.3751, 0.096, 0.4591], ["O", "1a", 0.6212, 0.0906, 0.9617], ["O", "1a", 0.6742, 0.4051, 0.2697], ["O", "1a", 0.6856, 0.7691, 0.6369], ["O", "1a", 0.7985, 0.2771, 0.6438], ["O", "1a", 0.8198, 0.9009, 0.2676], ["O", "1a", 0.8711, 0.5933, 0.9623]], "relaxed_in": "r²SCAN", "starting_structure": "a calculated one from the Materials Project"}, "ground_state": {"method": "r²SCAN", "program": "dft", "energy_above_hull_meV_per_atom": 42, "magnetic_order": "none"}, "notes_on_the_results": {"notes": ["The plasma frequency is 2.50 eV at 12° from [01−1], 1.98 at 6° from [111] and 1.64 at 22° from [1−10], with a root mean square of 2.07. On their own k-mesh, these sums have 0.28 states per eV and atom at the Fermi level.", "The resistivity times λ is 21.4 × 10⁻¹⁶ Ω m² at 5° from [01−1], 33.5 at 14° from [111] and 44.8 at 24° from [1−10], with a harmonic mean of 30.3.", "The remaining notes are on the crystal's structure and ground state.", "The ground state's Fermi level lies about 0.4 eV above a gap of about 3.3 eV, with 1 electron between them for every 20 atoms. A functional without exact exchange, or a high symmetry, can spread out a carrier that the real crystal traps."]}, "run_times": {"this_property": ["r²SCAN single point with band energies, 3 runs (20 atoms, 210 k-points): from 61 s (bands at 487 k-points) to 76 s (bands at 320 k-points) on 16 vCPUs (Intel Xeon), summing to 3.5 min.", "BoltzTraP2, band interpolation and Boltzmann transport, 2 runs (20 atoms, 4 bands): 2 s (176 irreducible k-points) and 3 s (487 irreducible k-points) on 4 vCPUs (AMD EPYC).", "Together these used 56 vCPU-minutes."]}}